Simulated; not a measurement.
{"formula": "Li2Mg2NiPtIn2", "space_group": "P-4m2", "property": "optical response and colour of a metal", "method": {"name": "r²SCAN", "program": "dft", "known_error": "In our tests on 21 metals, its reflectance near 633 nm missed the measured one by 4 percentage points in the median, but by 19 to 28 in copper, TiN and AuAl₂, and in an earlier test by 38 in VN."}, "notes": ["The spectrum is that of independent particles, without local fields or spin–orbit coupling. The free electrons' damping isn't calculated, but taken as 0.1 eV. The transitions between bands are smeared by 0.1 eV, and their lifetimes, which would smooth peaks and dips, are left out.", "A reflectance is a flat surface's at normal incidence, and the colour is that of its mirror reflection in daylight. They and ε are means over polarisations. The film is free-standing and has that mean ε, and the sunlight is AM1.5G. The sphere is far smaller than the wavelength, and a value for a range is a mean over photon energy. The dip is the lowest clear local minimum from 390 to 750 nm, and its place is only rough.", "The lowest plasmon is taken as the first energy at which ε₁ rises through zero with an ε₂ under 2, or under 5 if that zero is sharp. The strongest peak of energy loss can lie far higher. Over 8 eV ε₁ often grazes zero, so the plasmon can be many eV wide, and another zero could have counted. Its energy hasn't been tested against measurement."], "structure": {"cell": {"a": 4.5, "c": 6.383}, "sites": [["Li", "1a", 0, 0, 0], ["Li", "1c", 0.5, 0.5, 0.5], ["Mg", "2g", 0, 0.5, 0.2502], ["Ni", "1b", 0.5, 0.5, 0], ["Pt", "1d", 0, 0, 0.5], ["In", "2g", 0, 0.5, 0.7634]], "relaxed_in": "r²SCAN", "starting_structure": "a calculated one from the Open Quantum Materials Database"}, "values": {"unscreened_plasma_energy_of_free_electrons_eV": 6.72, "least_unscreened_plasma_energy_over_polarisations_eV": 6.42, "polarisation_of_plasmon_and_onset": "none, as they are those of the mean ε", "lowest_plasmon_eV": 12.76, "interband_onset_eV": null, "reflectance_percent": {"450 nm": 33, "550 nm": 57, "633 nm": 61, "650 nm": 62}, "permittivity_at_633_nm": {"ε1": -6.9, "ε2": 9.2}, "dip_in_reflectance": {"wavelength_nm": 440, "reflectance_percent": 30}, "interband_ε2": {"0.5 eV": 49, "0.75 eV": 26, "1 eV": 11, "1.25 eV": 6.4, "1.5 eV": 6.4, "2 eV": 8.6, "3 eV": 8.2, "5 eV": 6.1}, "plasmonic_quality_−ε1/ε2_at_633_nm": 0.76, "colour_CIELAB": {"L*": 80, "a*": -5, "b*": 21, "C*": 22}, "sunlight_absorbed_by_an_opaque_piece_percent": 30, "daylight_through_a_10_nm_film_percent": 43, "width_of_hyperbolic_range_eV": 0.0, "absorption_of_a_small_sphere_in_water_um2_per_um3": {"400 to 700 nm": 30, "700 to 1350 nm": 4.7}, "mean_interband_ε2_from_800_to_2500_nm": 16}, "ground_state": {"method": "r²SCAN", "program": "dft", "energy_above_hull_meV_per_atom": 5, "magnetic_order": "none"}, "notes_on_the_results": {"notes": ["The free electrons' plasma energy is 6.72 eV (6.9 across c and 6.4 along c). The mean ε₁ first rises through zero at 2.77 eV, but with an ε₂ of 5.5 that is too damped to count as a plasmon. The lowest zero that is sharp, or has little loss, is the plasmon at 12.76 eV. By axis, the lowest plasmons are: none under 8 eV (a zero at 2.78 eV is too damped) across c and 2.75 eV along c.", "Up to 8 eV, the mean ε₂ of the transitions between bands has local peaks of 8.7 at 2.0 eV and 12 at 3.5 eV. It is already over 1 at 0.3 eV, the lowest energy that is looked at, so no onset is given. A clear window, in which it stays under 1 just above the plasmon, is looked for only where the plasmon lies under 5 eV.", "At 633 nm, depending on the polarisation, it reflects 59% across c and 64% along c, a contrast of 5 points.", "Between 0.5 and 5 eV, a small sphere of it in water absorbs with its most prominent peak at 2.63 eV, where its cross-section for each volume is 47 μm² per μm³ and ε is −2.3 + 4.6i for the polarisation that absorbs most. By 5 eV that cross-section has risen further, to 84. The sphere's plasmon needs ε₁ near −3.5 and a small ε₂.", "From 3.39 eV to 3.44 eV, ε₁ is negative for one polarisation and positive for another. But to count as hyperbolic it has to be larger in size than ε₂ in both, and no such range is 0.05 eV wide. Within that stretch it comes nearest at 3.41 eV, where ε is −0.19 + 12i across c and 0.27 + 12i along c."]}, "run_times": {"this_property": ["r²SCAN single point with independent-particle optics (8 atoms, 490 k-points, 245-point k-mesh for the optics, 96 bands, k·p interpolation between the k-points): 33 s on 4 vCPUs (AMD EPYC)."]}}